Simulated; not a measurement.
{"material": "amorphous Dy₀.₆Hf₀.₄O₁.₇ on GaN", "family": "amorphous insulators on GaN and silicon carbide", "design": {"channel": "GaN", "host": "Dy", "guest": "Hf", "share": 0.4, "nitrogen": 0}, "what": "one periodic stack of amorphous Dy₀.₆Hf₀.₄O₁.₇ and GaN(0001), with two interfaces", "formula": "Dy24Ga120Hf16H18N120O77", "method": "Quenched from the melt with the learned potential PET-MAD, and partly relaxed in r²SCAN (our DFT code) with the channel's inner planes held. The barriers use this stack's line-up, HSE06 edges for the channel, and dielectric-dependent PBE0 edges for the vibrating glass. The channel is two mirrored halves, whose backs are capped with hydrogen and face each other across a gap.", "check_against_measurements": {"summary": "Barriers for holes were compared with 18 photoemission values from three groups, mostly of simple oxides on GaN. A change of insulator within one group's values was 0.63 eV off, against 1.03 eV for predicting no change, but among the metal oxides alone it was hardly better than predicting no change. Barriers for electrons failed the same check (1.6 eV off, no better than no change), and oxynitrides, the interface's own dipole and the other properties are unchecked.", "properties": {"barrier for holes": {"bar": "missed, with an error in a change of 0.63 eV, where 0.5 was allowed and predicting no change gives 1.03", "least_change_taken_as_resolved": "0.65 eV"}}, "failed": {"barrier for electrons": "an error in a change of 1.63 eV, against a bar of 0.50 and 1.60 for predicting no change"}}, "known_limit": "Against 12 measured cases on GaN and SiC, ten of this method's conduction edges were within about 0.8 eV, as often high as low. MgO's was about 3 eV too low, and that of an oxide of Al and Ti 1.5 eV too high. So a change in the barrier for electrons between insulators was no better than predicting none. Where our DFT code holds a lanthanide's 4f shell in the core, it uses pslibrary's PAW files with an added f projector. That projector was set by agreement with VASP, so a repeat in VASP isn't wholly independent.", "caveats": ["The learned potential treated Dy as Y. DFT has Dy with its 4f shell in the core, so the edges leave out any 4f levels.", "By our own rule, a cell is partly crystallised if its cations' strongest Bragg peak is over half a perfect crystal's. Glassy ones have 0.15 to 0.4 of it, and some lie between.", "The hybrid's gaps of these glasses can miss those of real films by about 2 eV either way. Silica's is 9.9 eV against a measured 8.9 (Afanas'ev and Stesmans, 2000), and MgO's barriers on GaN are 2.3 eV for holes and 0.1 for electrons, against a measured 1.2 and 2.8 (Supardan and colleagues, 2019)."], "quench_ps": 13.8, "partly_crystallised": false, "strongest_bragg_peak_of_the_cations": 0.259, "barriers_ev": {"electrons": 1.631, "holes": 1.276}, "r2scan_gap_at_one_k_point_ev": 2.137, "largest_force_left_ev_angstrom": 0.526, "structure_from_learned_potential": {"lattice_angstrom": [[9.567, 5.524, 0.0], [-9.567, 5.524, 0.0], [0.0, 0.0, 45.548]], "sites_fractional": [["Ga", 0.9976, 0.4931, 0.6171], ["Ga", 0.1668, 0.8301, 0.615], ["Ga", 0.9995, 0.0031, 0.6153], ["Ga", 0.1662, 0.3317, 0.6152], ["Ga", 0.3295, 0.663, 0.6164], ["Ga", 0.3319, 0.1609, 0.6163], ["Ga", 0.4946, 0.4968, 0.6134], ["Ga", 0.6593, 0.8241, 0.6165], ["Ga", 0.5001, 0.9962, 0.6185], ["Ga", 0.6652, 0.3409, 0.6164], ["Ga", 0.8357, 0.6661, 0.6154], ["Ga", 0.8297, 0.168, 0.6173], ["N", 0.1631, 0.6614, 0.6018], ["N", 0.3356, 0.9968, 0.6027], ["N", 0.1672, 0.165, 0.6015], ["N", 0.3295, 0.4997, 0.6009], ["N", 0.4972, 0.8306, 0.6024], ["N", 0.4954, 0.3298, 0.6011], ["N", 0.6659, 0.6633, 0.6017], ["N", 0.8267, 0.9973, 0.6035], ["N", 0.6633, 0.168, 0.6036], ["N", 0.8359, 0.5001, 0.6018], ["N", 0.001, 0.836, 0.6018], ["N", 0.997, 0.3273, 0.6018], ["Ga", 0.1661, 0.6655, 0.5592], ["Ga", 0.3343, 0.9998, 0.5595], ["Ga", 0.1672, 0.1666, 0.5589], ["Ga", 0.3325, 0.5003, 0.5585], ["Ga", 0.4994, 0.8333, 0.5595], ["Ga", 0.4995, 0.3324, 0.5587], ["Ga", 0.667, 0.6667, 0.5588], ["Ga", 0.8322, 0.9999, 0.5597], ["Ga", 0.666, 0.1667, 0.56], ["Ga", 0.8341, 0.4999, 0.5591], ["Ga", 0.0003, 0.8338, 0.559], ["Ga", 0.9994, 0.3326, 0.5592], ["N", 0.0, 0.5, 0.5449], ["N", 0.1667, 0.8333, 0.5449], ["N", 0.0, 0.0, 0.5449], ["N", 0.1667, 0.3333, 0.5449], ["N", 0.3333, 0.6667, 0.5449], ["N", 0.3333, 0.1667, 0.5449], ["N", 0.5, 0.5, 0.5449], ["N", 0.6667, 0.8333, 0.5449], ["N", 0.5, 0.0, 0.5449], ["N", 0.6667, 0.3333, 0.5449], ["N", 0.8333, 0.6667, 0.5449], ["N", 0.8333, 0.1667, 0.5449], ["Ga", 0.0, 0.5, 0.502], ["Ga", 0.1667, 0.8333, 0.502], ["Ga", 0.0, 0.0, 0.502], ["Ga", 0.1667, 0.3333, 0.502], ["Ga", 0.3333, 0.6667, 0.502], ["Ga", 0.3333, 0.1667, 0.502], ["Ga", 0.5, 0.5, 0.502], ["Ga", 0.6667, 0.8333, 0.502], ["Ga", 0.5, 0.0, 0.502], ["Ga", 0.6667, 0.3333, 0.502], ["Ga", 0.8333, 0.6667, 0.502], ["Ga", 0.8333, 0.1667, 0.502], ["N", 0.1667, 0.6667, 0.4879], ["N", 0.3333, 1.0, 0.4879], ["N", 0.1667, 0.1667, 0.4879], ["N", 0.3333, 0.5, 0.4879], ["N", 0.5, 0.8333, 0.4879], ["N", 0.5, 0.3333, 0.4879], ["N", 0.6667, 0.6667, 0.4879], ["N", 0.8333, 1.0, 0.4879], ["N", 0.6667, 0.1667, 0.4879], ["N", 0.8333, 0.5, 0.4879], ["N", 0.0, 0.8333, 0.4879], ["N", 1.0, 0.3333, 0.4879], ["Ga", 0.1667, 0.6667, 0.4449], ["Ga", 0.3333, 1.0, 0.4449], ["Ga", 0.1667, 0.1667, 0.4449], ["Ga", 0.3333, 0.5, 0.4449], ["Ga", 0.5, 0.8333, 0.4449], ["Ga", 0.5, 0.3333, 0.4449], ["Ga", 0.6667, 0.6667, 0.4449], ["Ga", 0.8333, 1.0, 0.4449], ["Ga", 0.6667, 0.1667, 0.4449], ["Ga", 0.8333, 0.5, 0.4449], ["Ga", 0.0, 0.8333, 0.4449], ["Ga", 1.0, 0.3333, 0.4449], ["N", 0.0, 0.5, 0.4309], ["N", 0.1667, 0.8333, 0.4309], ["N", 0.0, 0.0, 0.4309], ["N", 0.1667, 0.3333, 0.4309], ["N", 0.3333, 0.6667, 0.4309], ["N", 0.3333, 0.1667, 0.4309], ["N", 0.5, 0.5, 0.4309], ["N", 0.6667, 0.8333, 0.4309], ["N", 0.5, 0.0, 0.4309], ["N", 0.6667, 0.3333, 0.4309], ["N", 0.8333, 0.6667, 0.4309], ["N", 0.8333, 0.1667, 0.4309], ["Ga", 0.0, 0.5, 0.3879], ["Ga", 0.1667, 0.8333, 0.3879], ["Ga", 0.0, 0.0, 0.3879], ["Ga", 0.1667, 0.3333, 0.3879], ["Ga", 0.3333, 0.6667, 0.3879], ["Ga", 0.3333, 0.1667, 0.3879], ["Ga", 0.5, 0.5, 0.3879], ["Ga", 0.6667, 0.8333, 0.3879], ["Ga", 0.5, 0.0, 0.3879], ["Ga", 0.6667, 0.3333, 0.3879], ["Ga", 0.8333, 0.6667, 0.3879], ["Ga", 0.8333, 0.1667, 0.3879], ["N", 0.1667, 0.6667, 0.3739], ["N", 0.3333, 1.0, 0.3739], ["N", 0.1667, 0.1667, 0.3739], ["N", 0.3333, 0.5, 0.3739], ["N", 0.5, 0.8333, 0.3739], ["N", 0.5, 0.3333, 0.3739], ["N", 0.6667, 0.6667, 0.3739], ["N", 0.8333, 1.0, 0.3739], ["N", 0.6667, 0.1667, 0.3739], ["N", 0.8333, 0.5, 0.3739], ["N", 0.0, 0.8333, 0.3739], ["N", 1.0, 0.3333, 0.3739], ["H", 0.3333, 1.0, 0.3515], ["H", 0.1667, 0.1667, 0.3515], ["H", 0.3333, 0.5, 0.3515], ["H", 0.5, 0.8333, 0.3515], ["H", 0.6667, 0.6667, 0.3515], ["H", 0.6667, 0.1667, 0.3515], ["H", 0.8333, 0.5, 0.3515], ["H", 0.0, 0.8333, 0.3515], ["H", 1.0, 0.3333, 0.3515], ["Ga", 0.0134, 0.4964, 0.0016], ["Ga", 0.1604, 0.8238, 0.9982], ["Ga", 0.0022, 0.003, 0.999], ["Ga", 0.1646, 0.3252, 0.9973], ["Ga", 0.3388, 0.6648, 0.0012], ["Ga", 0.3383, 0.1581, 0.9978], ["Ga", 0.4986, 0.4962, 0.0077], ["Ga", 0.6687, 0.8296, 0.0012], ["Ga", 0.4937, 0.9899, 0.0], ["Ga", 0.6774, 0.3405, 0.9988], ["Ga", 0.8354, 0.6695, 1.0], ["Ga", 0.825, 0.162, 0.0005], ["N", 0.1736, 0.6668, 0.0149], ["N", 0.3278, 0.9904, 0.0137], ["N", 0.1732, 0.1649, 0.0123], ["N", 0.3286, 0.491, 0.0146], ["N", 0.504, 0.8308, 0.015], ["N", 0.5034, 0.3303, 0.013], ["N", 0.6669, 0.6616, 0.0154], ["N", 0.8339, 0.9988, 0.0141], ["N", 0.6586, 0.1645, 0.0139], ["N", 0.8447, 0.505, 0.0134], ["N", 0.0004, 0.8357, 0.0137], ["N", 0.9997, 0.3235, 0.0142], ["Ga", 0.1676, 0.6678, 0.0573], ["Ga", 0.3323, 0.9983, 0.0564], ["Ga", 0.1677, 0.1666, 0.0559], ["Ga", 0.3305, 0.4985, 0.0579], ["Ga", 0.5006, 0.8336, 0.0574], ["Ga", 0.5003, 0.3305, 0.0572], ["Ga", 0.6684, 0.6677, 0.0583], ["Ga", 0.8342, 0.0005, 0.0569], ["Ga", 0.6654, 0.1662, 0.0567], ["Ga", 0.835, 0.5008, 0.0566], ["Ga", 0.001, 0.8344, 0.0566], ["Ga", 0.0001, 0.3316, 0.057], ["N", 0.0, 0.5, 0.0711], ["N", 0.1667, 0.8333, 0.0711], ["N", 0.0, 0.0, 0.0711], ["N", 0.1667, 0.3333, 0.0711], ["N", 0.3333, 0.6667, 0.0711], ["N", 0.3333, 0.1667, 0.0711], ["N", 0.5, 0.5, 0.0711], ["N", 0.6667, 0.8333, 0.0711], ["N", 0.5, 0.0, 0.0711], ["N", 0.6667, 0.3333, 0.0711], ["N", 0.8333, 0.6667, 0.0711], ["N", 0.8333, 0.1667, 0.0711], ["Ga", 0.0, 0.5, 0.114], ["Ga", 0.1667, 0.8333, 0.114], ["Ga", 0.0, 0.0, 0.114], ["Ga", 0.1667, 0.3333, 0.114], ["Ga", 0.3333, 0.6667, 0.114], ["Ga", 0.3333, 0.1667, 0.114], ["Ga", 0.5, 0.5, 0.114], ["Ga", 0.6667, 0.8333, 0.114], ["Ga", 0.5, 0.0, 0.114], ["Ga", 0.6667, 0.3333, 0.114], ["Ga", 0.8333, 0.6667, 0.114], ["Ga", 0.8333, 0.1667, 0.114], ["N", 0.1667, 0.6667, 0.1281], ["N", 0.3333, 1.0, 0.1281], ["N", 0.1667, 0.1667, 0.1281], ["N", 0.3333, 0.5, 0.1281], ["N", 0.5, 0.8333, 0.1281], ["N", 0.5, 0.3333, 0.1281], ["N", 0.6667, 0.6667, 0.1281], ["N", 0.8333, 1.0, 0.1281], ["N", 0.6667, 0.1667, 0.1281], ["N", 0.8333, 0.5, 0.1281], ["N", 0.0, 0.8333, 0.1281], ["N", 1.0, 0.3333, 0.1281], ["Ga", 0.1667, 0.6667, 0.1711], ["Ga", 0.3333, 1.0, 0.1711], ["Ga", 0.1667, 0.1667, 0.1711], ["Ga", 0.3333, 0.5, 0.1711], ["Ga", 0.5, 0.8333, 0.1711], ["Ga", 0.5, 0.3333, 0.1711], ["Ga", 0.6667, 0.6667, 0.1711], ["Ga", 0.8333, 1.0, 0.1711], ["Ga", 0.6667, 0.1667, 0.1711], ["Ga", 0.8333, 0.5, 0.1711], ["Ga", 0.0, 0.8333, 0.1711], ["Ga", 1.0, 0.3333, 0.1711], ["N", 0.0, 0.5, 0.1851], ["N", 0.1667, 0.8333, 0.1851], ["N", 0.0, 0.0, 0.1851], ["N", 0.1667, 0.3333, 0.1851], ["N", 0.3333, 0.6667, 0.1851], ["N", 0.3333, 0.1667, 0.1851], ["N", 0.5, 0.5, 0.1851], ["N", 0.6667, 0.8333, 0.1851], ["N", 0.5, 0.0, 0.1851], ["N", 0.6667, 0.3333, 0.1851], ["N", 0.8333, 0.6667, 0.1851], ["N", 0.8333, 0.1667, 0.1851], ["Ga", 0.0, 0.5, 0.2281], ["Ga", 0.1667, 0.8333, 0.2281], ["Ga", 0.0, 0.0, 0.2281], ["Ga", 0.1667, 0.3333, 0.2281], ["Ga", 0.3333, 0.6667, 0.2281], ["Ga", 0.3333, 0.1667, 0.2281], ["Ga", 0.5, 0.5, 0.2281], ["Ga", 0.6667, 0.8333, 0.2281], ["Ga", 0.5, 0.0, 0.2281], ["Ga", 0.6667, 0.3333, 0.2281], ["Ga", 0.8333, 0.6667, 0.2281], ["Ga", 0.8333, 0.1667, 0.2281], ["N", 0.1667, 0.6667, 0.2421], ["N", 0.3333, 1.0, 0.2421], ["N", 0.1667, 0.1667, 0.2421], ["N", 0.3333, 0.5, 0.2421], ["N", 0.5, 0.8333, 0.2421], ["N", 0.5, 0.3333, 0.2421], ["N", 0.6667, 0.6667, 0.2421], ["N", 0.8333, 1.0, 0.2421], ["N", 0.6667, 0.1667, 0.2421], ["N", 0.8333, 0.5, 0.2421], ["N", 0.0, 0.8333, 0.2421], ["N", 1.0, 0.3333, 0.2421], ["H", 0.3333, 1.0, 0.2645], ["H", 0.1667, 0.1667, 0.2645], ["H", 0.3333, 0.5, 0.2645], ["H", 0.5, 0.8333, 0.2645], ["H", 0.6667, 0.6667, 0.2645], ["H", 0.6667, 0.1667, 0.2645], ["H", 0.8333, 0.5, 0.2645], ["H", 0.0, 0.8333, 0.2645], ["H", 1.0, 0.3333, 0.2645], ["O", 0.8507, 0.24, 0.8377], ["O", 0.1582, 0.8167, 0.6552], ["O", 0.7869, 0.4605, 0.842], ["Dy", 0.7342, 0.1428, 0.7455], ["O", 0.0359, 0.0806, 0.8168], ["Hf", 0.3908, 0.7806, 0.8696], ["O", 0.6764, 0.8047, 0.9617], ["O", 0.7739, 0.9723, 0.916], ["Dy", 0.9496, 0.202, 0.9301], ["O", 0.989, 0.8262, 0.8331], ["O", 0.7115, 0.3739, 0.959], ["O", 0.9256, 0.8362, 0.8979], ["Dy", 0.5307, 0.8158, 0.9314], ["O", 0.9931, 0.0223, 0.9576], ["Dy", 0.0144, 0.8539, 0.678], ["O", 0.7082, 0.6206, 0.7551], ["Dy", 0.6803, 0.8068, 0.7424], ["O", 0.606, 0.5014, 0.8765], ["Dy", 0.2808, 0.905, 0.9266], ["O", 0.8209, 0.7957, 0.7076], ["Hf", 0.4762, 0.8098, 0.6846], ["O", 0.509, 0.3891, 0.7054], ["O", 0.2598, 0.5399, 0.8648], ["O", 0.4744, 0.4904, 0.6537], ["O", 0.4079, 0.4918, 0.8238], ["O", 0.3708, 0.6463, 0.9626], ["O", 0.6077, 0.3881, 0.7926], ["Dy", 0.6532, 0.5916, 0.6824], ["O", 0.1655, 0.3199, 0.9558], ["O", 0.4737, 0.958, 0.9594], ["O", 0.3251, 0.2709, 0.8667], ["O", 0.9973, 0.6511, 0.7735], ["O", 0.3284, 0.6744, 0.6572], ["Hf", 0.0367, 0.3875, 0.8639], ["Dy", 0.3161, 0.5069, 0.7383], ["Dy", 0.0926, 0.1043, 0.7401], ["O", 0.345, 0.4526, 0.9135], ["O", 0.841, 0.6791, 0.6555], ["O", 0.5169, 0.708, 0.8864], ["Dy", 0.7333, 0.0492, 0.8729], ["O", 0.8225, 0.1713, 0.6594], ["Hf", 0.9971, 0.4915, 0.7488], ["O", 0.8504, 0.5392, 0.897], ["O", 0.1277, 0.4925, 0.7168], ["O", 0.5043, 0.2359, 0.9034], ["Dy", 0.3194, 0.9575, 0.7397], ["Dy", 0.0492, 0.0272, 0.8662], ["O", 0.3265, 0.7981, 0.7109], ["Dy", 0.264, 0.2388, 0.8055], ["Hf", 0.7107, 0.3017, 0.8126], ["Hf", 0.922, 0.7324, 0.7448], ["O", 0.2967, 0.1376, 0.761], ["O", 0.8248, 0.9338, 0.8509], ["Dy", 0.0218, 0.3119, 0.6871], ["Dy", 0.6117, 0.1661, 0.9374], ["O", 0.4013, 0.4163, 0.7683], ["O", 0.0722, 0.5425, 0.8331], ["Dy", 0.9142, 0.5555, 0.9407], ["Hf", 0.8522, 0.8577, 0.9362], ["O", 0.8797, 0.327, 0.7793], ["Dy", 0.8085, 0.984, 0.6797], ["Hf", 0.5717, 0.5587, 0.7926], ["O", 0.919, 0.8931, 0.7665], ["Hf", 0.9514, 0.2027, 0.8022], ["Hf", 0.3415, 0.3185, 0.6763], ["Dy", 0.6463, 0.2066, 0.6815], ["O", 0.1024, 0.2506, 0.7726], ["O", 0.5219, 0.9909, 0.6599], ["O", 0.8393, 0.3277, 0.7195], ["O", 0.2652, 0.0611, 0.8286], ["O", 0.7918, 0.1625, 0.9612], ["O", 0.3361, 0.7402, 0.8252], ["O", 0.6597, 0.3662, 0.656], ["O", 0.3217, 0.8839, 0.7818], ["O", 0.2898, 0.7133, 0.9132], ["Dy", 0.3193, 0.246, 0.9229], ["O", 0.7642, 0.2442, 0.8997], ["O", 0.7788, 0.0108, 0.7873], ["O", 0.5344, 0.1378, 0.7256], ["O", 0.3283, 0.156, 0.6572], ["O", 0.1829, 0.538, 0.7725], ["O", 0.7153, 0.6868, 0.8206], ["O", 0.1035, 0.909, 0.7242], ["O", 0.1797, 0.3269, 0.6554], ["O", 0.0017, 0.1903, 0.8823], ["O", 0.5033, 0.6627, 0.7112], ["O", 0.9208, 0.117, 0.7177], ["Hf", 0.6873, 0.3641, 0.8799], ["O", 0.6402, 0.95, 0.7145], ["Dy", 0.5052, 0.3028, 0.7484], ["Hf", 0.2381, 0.5397, 0.8147], ["O", 0.8386, 0.6886, 0.9594], ["O", 0.2761, 0.8825, 0.8657], ["O", 0.9913, 0.0104, 0.6564], ["O", 0.0562, 0.4957, 0.9622], ["O", 0.2201, 0.2981, 0.712], ["Dy", 0.1401, 0.6489, 0.6828], ["Dy", 0.8191, 0.6725, 0.8633], ["Dy", 0.1698, 0.8069, 0.8179], ["O", 0.5269, 0.7146, 0.778], ["O", 0.6379, 0.8008, 0.658], ["O", 0.3703, 0.1478, 0.9583], ["O", 0.124, 0.3337, 0.8283], ["O", 0.0474, 0.425, 0.9076], ["O", 0.5735, 0.2059, 0.8474], ["Dy", 0.5203, 0.9061, 0.7997], ["O", 0.506, 0.9652, 0.9013], ["O", 0.5577, 0.9274, 0.8454], ["Hf", 0.8632, 0.8856, 0.8107], ["O", 0.0098, 0.469, 0.6568], ["Hf", 0.2214, 0.5207, 0.9336], ["Hf", 0.3741, 0.1018, 0.8651], ["Hf", 0.4225, 0.4932, 0.8715], ["O", 0.969, 0.6206, 0.7162], ["O", 0.2219, 0.0445, 0.9001], ["O", 0.1271, 0.7877, 0.9585], ["O", 0.6081, 0.1296, 0.7856]]}, "structure_after_r2scan": {"lattice_angstrom": [[9.567, 5.524, 0.0], [-9.567, 5.524, 0.0], [0.0, 0.0, 45.548]], "sites_fractional": [["Ga", 0.0005, 0.4955, 0.6172], ["Ga", 0.168, 0.8316, 0.6146], ["Ga", 0.0015, 0.0037, 0.6149], ["Ga", 0.1686, 0.3334, 0.6151], ["Ga", 0.3322, 0.6659, 0.6169], ["Ga", 0.3333, 0.1631, 0.6166], ["Ga", 0.4971, 0.4989, 0.6135], ["Ga", 0.6611, 0.8261, 0.6167], ["Ga", 0.5026, 0.9992, 0.618], ["Ga", 0.6655, 0.34, 0.6165], ["Ga", 0.8361, 0.6671, 0.6164], ["Ga", 0.8326, 0.1704, 0.6169], ["N", 0.1658, 0.6633, 0.6019], ["N", 0.3372, 0.9992, 0.6026], ["N", 0.1689, 0.1665, 0.6014], ["N", 0.3317, 0.5023, 0.6011], ["N", 0.4993, 0.8326, 0.6024], ["N", 0.4966, 0.3314, 0.6012], ["N", 0.6677, 0.6654, 0.6018], ["N", 0.8286, 0.9988, 0.6034], ["N", 0.666, 0.1693, 0.6031], ["N", 0.837, 0.5014, 0.6024], ["N", 0.0013, 0.8358, 0.6017], ["N", 0.9998, 0.3298, 0.6018], ["Ga", 0.1665, 0.6655, 0.5593], ["Ga", 0.3346, 0.0004, 0.5595], ["Ga", 0.1675, 0.1669, 0.5589], ["Ga", 0.3328, 0.5007, 0.5587], ["Ga", 0.4996, 0.8333, 0.5595], ["Ga", 0.4995, 0.3326, 0.5589], ["Ga", 0.6674, 0.667, 0.559], ["Ga", 0.8322, 1.0, 0.5597], ["Ga", 0.6664, 0.167, 0.5598], ["Ga", 0.8342, 0.5003, 0.5595], ["Ga", 1.0, 0.8335, 0.559], ["Ga", 0.9999, 0.333, 0.5592], ["N", 0.0, 0.5, 0.5449], ["N", 0.1667, 0.8333, 0.5449], ["N", 0.0, 0.0, 0.5449], ["N", 0.1667, 0.3333, 0.5449], ["N", 0.3333, 0.6667, 0.5449], ["N", 0.3333, 0.1667, 0.5449], ["N", 0.5, 0.5, 0.5449], ["N", 0.6667, 0.8333, 0.5449], ["N", 0.5, 0.0, 0.5449], ["N", 0.6667, 0.3333, 0.5449], ["N", 0.8333, 0.6667, 0.5449], ["N", 0.8333, 0.1667, 0.5449], ["Ga", 0.0, 0.5, 0.502], ["Ga", 0.1667, 0.8333, 0.502], ["Ga", 0.0, 0.0, 0.502], ["Ga", 0.1667, 0.3333, 0.502], ["Ga", 0.3333, 0.6667, 0.502], ["Ga", 0.3333, 0.1667, 0.502], ["Ga", 0.5, 0.5, 0.502], ["Ga", 0.6667, 0.8333, 0.502], ["Ga", 0.5, 0.0, 0.502], ["Ga", 0.6667, 0.3333, 0.502], ["Ga", 0.8333, 0.6667, 0.502], ["Ga", 0.8333, 0.1667, 0.502], ["N", 0.1667, 0.6667, 0.4879], ["N", 0.3333, 1.0, 0.4879], ["N", 0.1667, 0.1667, 0.4879], ["N", 0.3333, 0.5, 0.4879], ["N", 0.5, 0.8333, 0.4879], ["N", 0.5, 0.3333, 0.4879], ["N", 0.6667, 0.6667, 0.4879], ["N", 0.8333, 1.0, 0.4879], ["N", 0.6667, 0.1667, 0.4879], ["N", 0.8333, 0.5, 0.4879], ["N", 0.0, 0.8333, 0.4879], ["N", 1.0, 0.3333, 0.4879], ["Ga", 0.1667, 0.6667, 0.4449], ["Ga", 0.3333, 1.0, 0.4449], ["Ga", 0.1667, 0.1667, 0.4449], ["Ga", 0.3333, 0.5, 0.4449], ["Ga", 0.5, 0.8333, 0.4449], ["Ga", 0.5, 0.3333, 0.4449], ["Ga", 0.6667, 0.6667, 0.4449], ["Ga", 0.8333, 1.0, 0.4449], ["Ga", 0.6667, 0.1667, 0.4449], ["Ga", 0.8333, 0.5, 0.4449], ["Ga", 0.0, 0.8333, 0.4449], ["Ga", 1.0, 0.3333, 0.4449], ["N", 0.0, 0.5, 0.4309], ["N", 0.1667, 0.8333, 0.4309], ["N", 0.0, 0.0, 0.4309], ["N", 0.1667, 0.3333, 0.4309], ["N", 0.3333, 0.6667, 0.4309], ["N", 0.3333, 0.1667, 0.4309], ["N", 0.5, 0.5, 0.4309], ["N", 0.6667, 0.8333, 0.4309], ["N", 0.5, 0.0, 0.4309], ["N", 0.6667, 0.3333, 0.4309], ["N", 0.8333, 0.6667, 0.4309], ["N", 0.8333, 0.1667, 0.4309], ["Ga", 0.0, 0.5, 0.3879], ["Ga", 0.1667, 0.8333, 0.3879], ["Ga", 0.0, 0.0, 0.3879], ["Ga", 0.1667, 0.3333, 0.3879], ["Ga", 0.3333, 0.6667, 0.3879], ["Ga", 0.3333, 0.1667, 0.3879], ["Ga", 0.5, 0.5, 0.3879], ["Ga", 0.6667, 0.8333, 0.3879], ["Ga", 0.5, 0.0, 0.3879], ["Ga", 0.6667, 0.3333, 0.3879], ["Ga", 0.8333, 0.6667, 0.3879], ["Ga", 0.8333, 0.1667, 0.3879], ["N", 0.1667, 0.6667, 0.3739], ["N", 0.3333, 1.0, 0.3739], ["N", 0.1667, 0.1667, 0.3739], ["N", 0.3333, 0.5, 0.3739], ["N", 0.5, 0.8333, 0.3739], ["N", 0.5, 0.3333, 0.3739], ["N", 0.6667, 0.6667, 0.3739], ["N", 0.8333, 1.0, 0.3739], ["N", 0.6667, 0.1667, 0.3739], ["N", 0.8333, 0.5, 0.3739], ["N", 0.0, 0.8333, 0.3739], ["N", 1.0, 0.3333, 0.3739], ["H", 0.3333, 1.0, 0.3515], ["H", 0.1667, 0.1667, 0.3515], ["H", 0.3333, 0.5, 0.3515], ["H", 0.5, 0.8333, 0.3515], ["H", 0.6667, 0.6667, 0.3515], ["H", 0.6667, 0.1667, 0.3515], ["H", 0.8333, 0.5, 0.3515], ["H", 0.0, 0.8333, 0.3515], ["H", 1.0, 0.3333, 0.3515], ["Ga", 0.0142, 0.4982, 0.0011], ["Ga", 0.1586, 0.8248, 0.9992], ["Ga", 0.0012, 0.0056, 0.9985], ["Ga", 0.1658, 0.3281, 0.9967], ["Ga", 0.3387, 0.6698, 0.0022], ["Ga", 0.3369, 0.159, 0.9973], ["Ga", 0.4988, 0.4993, 0.0071], ["Ga", 0.6671, 0.8326, 0.0006], ["Ga", 0.4958, 0.9939, 0.0002], ["Ga", 0.6767, 0.3435, 0.9984], ["Ga", 0.8348, 0.6747, 0.9997], ["Ga", 0.8269, 0.166, 0.9998], ["N", 0.172, 0.668, 0.0155], ["N", 0.3283, 0.9925, 0.0137], ["N", 0.1728, 0.167, 0.012], ["N", 0.3292, 0.4944, 0.0143], ["N", 0.505, 0.8349, 0.0155], ["N", 0.5023, 0.3322, 0.0128], ["N", 0.6665, 0.665, 0.0151], ["N", 0.8335, 0.0015, 0.0138], ["N", 0.6608, 0.1686, 0.0138], ["N", 0.8452, 0.5089, 0.0128], ["N", 0.9995, 0.8392, 0.0139], ["N", 0.0013, 0.3263, 0.0141], ["Ga", 0.167, 0.6675, 0.0575], ["Ga", 0.3322, 0.9985, 0.0564], ["Ga", 0.1675, 0.1668, 0.0557], ["Ga", 0.3304, 0.4985, 0.0576], ["Ga", 0.5011, 0.8344, 0.0576], ["Ga", 0.5001, 0.3307, 0.0569], ["Ga", 0.6684, 0.6682, 0.0581], ["Ga", 0.834, 0.0009, 0.0565], ["Ga", 0.6657, 0.1667, 0.0565], ["Ga", 0.8354, 0.5016, 0.0563], ["Ga", 0.0006, 0.835, 0.0566], ["Ga", 0.0003, 0.3319, 0.0567], ["N", 0.0, 0.5, 0.0711], ["N", 0.1667, 0.8333, 0.0711], ["N", 0.0, 0.0, 0.0711], ["N", 0.1667, 0.3333, 0.0711], ["N", 0.3333, 0.6667, 0.0711], ["N", 0.3333, 0.1667, 0.0711], ["N", 0.5, 0.5, 0.0711], ["N", 0.6667, 0.8333, 0.0711], ["N", 0.5, 0.0, 0.0711], ["N", 0.6667, 0.3333, 0.0711], ["N", 0.8333, 0.6667, 0.0711], ["N", 0.8333, 0.1667, 0.0711], ["Ga", 0.0, 0.5, 0.114], ["Ga", 0.1667, 0.8333, 0.114], ["Ga", 0.0, 0.0, 0.114], ["Ga", 0.1667, 0.3333, 0.114], ["Ga", 0.3333, 0.6667, 0.114], ["Ga", 0.3333, 0.1667, 0.114], ["Ga", 0.5, 0.5, 0.114], ["Ga", 0.6667, 0.8333, 0.114], ["Ga", 0.5, 0.0, 0.114], ["Ga", 0.6667, 0.3333, 0.114], ["Ga", 0.8333, 0.6667, 0.114], ["Ga", 0.8333, 0.1667, 0.114], ["N", 0.1667, 0.6667, 0.1281], ["N", 0.3333, 1.0, 0.1281], ["N", 0.1667, 0.1667, 0.1281], ["N", 0.3333, 0.5, 0.1281], ["N", 0.5, 0.8333, 0.1281], ["N", 0.5, 0.3333, 0.1281], ["N", 0.6667, 0.6667, 0.1281], ["N", 0.8333, 1.0, 0.1281], ["N", 0.6667, 0.1667, 0.1281], ["N", 0.8333, 0.5, 0.1281], ["N", 0.0, 0.8333, 0.1281], ["N", 1.0, 0.3333, 0.1281], ["Ga", 0.1667, 0.6667, 0.1711], ["Ga", 0.3333, 1.0, 0.1711], ["Ga", 0.1667, 0.1667, 0.1711], ["Ga", 0.3333, 0.5, 0.1711], ["Ga", 0.5, 0.8333, 0.1711], ["Ga", 0.5, 0.3333, 0.1711], ["Ga", 0.6667, 0.6667, 0.1711], ["Ga", 0.8333, 1.0, 0.1711], ["Ga", 0.6667, 0.1667, 0.1711], ["Ga", 0.8333, 0.5, 0.1711], ["Ga", 0.0, 0.8333, 0.1711], ["Ga", 1.0, 0.3333, 0.1711], ["N", 0.0, 0.5, 0.1851], ["N", 0.1667, 0.8333, 0.1851], ["N", 0.0, 0.0, 0.1851], ["N", 0.1667, 0.3333, 0.1851], ["N", 0.3333, 0.6667, 0.1851], ["N", 0.3333, 0.1667, 0.1851], ["N", 0.5, 0.5, 0.1851], ["N", 0.6667, 0.8333, 0.1851], ["N", 0.5, 0.0, 0.1851], ["N", 0.6667, 0.3333, 0.1851], ["N", 0.8333, 0.6667, 0.1851], ["N", 0.8333, 0.1667, 0.1851], ["Ga", 0.0, 0.5, 0.2281], ["Ga", 0.1667, 0.8333, 0.2281], ["Ga", 0.0, 0.0, 0.2281], ["Ga", 0.1667, 0.3333, 0.2281], ["Ga", 0.3333, 0.6667, 0.2281], ["Ga", 0.3333, 0.1667, 0.2281], ["Ga", 0.5, 0.5, 0.2281], ["Ga", 0.6667, 0.8333, 0.2281], ["Ga", 0.5, 0.0, 0.2281], ["Ga", 0.6667, 0.3333, 0.2281], ["Ga", 0.8333, 0.6667, 0.2281], ["Ga", 0.8333, 0.1667, 0.2281], ["N", 0.1667, 0.6667, 0.2421], ["N", 0.3333, 1.0, 0.2421], ["N", 0.1667, 0.1667, 0.2421], ["N", 0.3333, 0.5, 0.2421], ["N", 0.5, 0.8333, 0.2421], ["N", 0.5, 0.3333, 0.2421], ["N", 0.6667, 0.6667, 0.2421], ["N", 0.8333, 1.0, 0.2421], ["N", 0.6667, 0.1667, 0.2421], ["N", 0.8333, 0.5, 0.2421], ["N", 0.0, 0.8333, 0.2421], ["N", 1.0, 0.3333, 0.2421], ["H", 0.3333, 1.0, 0.2645], ["H", 0.1667, 0.1667, 0.2645], ["H", 0.3333, 0.5, 0.2645], ["H", 0.5, 0.8333, 0.2645], ["H", 0.6667, 0.6667, 0.2645], ["H", 0.6667, 0.1667, 0.2645], ["H", 0.8333, 0.5, 0.2645], ["H", 0.0, 0.8333, 0.2645], ["H", 1.0, 0.3333, 0.2645], ["O", 0.8627, 0.2587, 0.8372], ["O", 0.1596, 0.8202, 0.6546], ["O", 0.8105, 0.485, 0.8425], ["Dy", 0.7412, 0.1596, 0.7462], ["O", 0.0499, 0.0854, 0.8181], ["Hf", 0.372, 0.7753, 0.8698], ["O", 0.6708, 0.8115, 0.9611], ["O", 0.7637, 0.9798, 0.9154], ["Dy", 0.9528, 0.209, 0.9281], ["O", 0.0082, 0.8415, 0.835], ["O", 0.7057, 0.3793, 0.9587], ["O", 0.9307, 0.8629, 0.8966], ["Dy", 0.5243, 0.8209, 0.9306], ["O", 0.9879, 0.0262, 0.9573], ["Dy", 0.0201, 0.8595, 0.6785], ["O", 0.7211, 0.6426, 0.7557], ["Dy", 0.701, 0.8366, 0.7444], ["O", 0.6184, 0.5159, 0.8775], ["Dy", 0.2835, 0.9212, 0.9309], ["O", 0.8315, 0.8124, 0.7083], ["Hf", 0.4836, 0.8245, 0.6854], ["O", 0.5069, 0.4134, 0.7078], ["O", 0.2677, 0.5506, 0.865], ["O", 0.4815, 0.496, 0.6537], ["O", 0.4237, 0.499, 0.8259], ["O", 0.3666, 0.6635, 0.9635], ["O", 0.6317, 0.4134, 0.791], ["Dy", 0.6525, 0.6143, 0.6841], ["O", 0.1706, 0.3267, 0.9552], ["O", 0.4813, 0.9679, 0.9599], ["O", 0.2952, 0.3076, 0.877], ["O", 0.0055, 0.6607, 0.7741], ["O", 0.3372, 0.6847, 0.6576], ["Hf", 0.0501, 0.3867, 0.8624], ["Dy", 0.3332, 0.5183, 0.7371], ["Dy", 0.0987, 0.1144, 0.7399], ["O", 0.3863, 0.4997, 0.9187], ["O", 0.8398, 0.6853, 0.6564], ["O", 0.5302, 0.7437, 0.8834], ["Dy", 0.7361, 0.0559, 0.8711], ["O", 0.8325, 0.1789, 0.6588], ["Hf", 0.0111, 0.5014, 0.7488], ["O", 0.8668, 0.5515, 0.8983], ["O", 0.1429, 0.5053, 0.7166], ["O", 0.5184, 0.2484, 0.9019], ["Dy", 0.3298, 0.9713, 0.7414], ["Dy", 0.1029, 0.0578, 0.8665], ["O", 0.3332, 0.8143, 0.7108], ["Dy", 0.2724, 0.2478, 0.8051], ["Hf", 0.733, 0.3278, 0.8118], ["Hf", 0.931, 0.743, 0.7446], ["O", 0.3065, 0.1514, 0.762], ["O", 0.7916, 0.9721, 0.8336], ["Dy", 0.0315, 0.3211, 0.6878], ["Dy", 0.6195, 0.1731, 0.9364], ["O", 0.4083, 0.4313, 0.7706], ["O", 0.091, 0.5521, 0.8303], ["Dy", 0.9147, 0.5663, 0.9425], ["Hf", 0.8467, 0.867, 0.9352], ["O", 0.8926, 0.3402, 0.7795], ["Dy", 0.8172, 0.9923, 0.6793], ["Hf", 0.5867, 0.5774, 0.7941], ["O", 0.9336, 0.9064, 0.767], ["Hf", 0.9442, 0.19, 0.8034], ["Hf", 0.3475, 0.3262, 0.6763], ["Dy", 0.6578, 0.2066, 0.6819], ["O", 0.0977, 0.2465, 0.7739], ["O", 0.5293, 0.9996, 0.659], ["O", 0.8594, 0.3425, 0.7194], ["O", 0.2993, 0.116, 0.8381], ["O", 0.8002, 0.1761, 0.9607], ["O", 0.3588, 0.742, 0.8245], ["O", 0.6553, 0.3551, 0.656], ["O", 0.3319, 0.8929, 0.7836], ["O", 0.2867, 0.7183, 0.9134], ["Dy", 0.3447, 0.2707, 0.9216], ["O", 0.7701, 0.2485, 0.8992], ["O", 0.7848, 0.0298, 0.7777], ["O", 0.5416, 0.1552, 0.7259], ["O", 0.3295, 0.1614, 0.6575], ["O", 0.2008, 0.5515, 0.7717], ["O", 0.733, 0.6971, 0.8229], ["O", 0.1142, 0.9198, 0.7247], ["O", 0.1862, 0.3318, 0.6552], ["O", 0.9884, 0.1803, 0.8793], ["O", 0.5165, 0.6854, 0.7121], ["O", 0.9314, 0.1246, 0.7162], ["Hf", 0.7012, 0.3789, 0.8795], ["O", 0.65, 0.9708, 0.7131], ["Dy", 0.5147, 0.3195, 0.7491], ["Hf", 0.2583, 0.543, 0.813], ["O", 0.8356, 0.6997, 0.9592], ["O", 0.2557, 0.8666, 0.8614], ["O", 0.9968, 0.0123, 0.6557], ["O", 0.0533, 0.4971, 0.9616], ["O", 0.2247, 0.3077, 0.7121], ["Dy", 0.1485, 0.6578, 0.6828], ["Dy", 0.8397, 0.6833, 0.8646], ["Dy", 0.1594, 0.7723, 0.8157], ["O", 0.5468, 0.733, 0.7799], ["O", 0.6425, 0.8064, 0.6583], ["O", 0.3625, 0.142, 0.9578], ["O", 0.135, 0.3393, 0.8271], ["O", 0.0628, 0.4215, 0.9064], ["O", 0.5962, 0.2365, 0.8465], ["Dy", 0.5359, 0.926, 0.8022], ["O", 0.4816, 0.9785, 0.9025], ["O", 0.5256, 0.9747, 0.8484], ["Hf", 0.885, 0.8903, 0.8104], ["O", 0.0193, 0.477, 0.6567], ["Hf", 0.2269, 0.5274, 0.9344], ["Hf", 0.4147, 0.0791, 0.8662], ["Hf", 0.4337, 0.5128, 0.8737], ["O", 0.9809, 0.6325, 0.7167], ["O", 0.2522, 0.057, 0.8998], ["O", 0.1189, 0.785, 0.96], ["O", 0.6191, 0.1487, 0.787]]}, "definitions": "The barrier for holes is the channel's valence edge less the insulator's, and that for electrons is the insulator's conduction edge less the channel's. By our own rule, the glass's valence edge passes over one filled level for every 20 anions, which in oxides usually puts it 0.2 to 0.7 eV under the highest, and with nitrogen can put it further. Its conduction edge passes over up to as many empty levels that are spread over fewer than ten atoms.", "run_times": ["r²SCAN and HSE06 on the channel's crystal in our DFT code (4 atoms): 11 s on 16 vCPUs (Intel Xeon).", "melt, quench and vibrations of the glass with PET-MAD, 6 runs (100 atoms): 856 to 1,541 s each on 4 vCPUs (AMD EPYC, Intel Xeon).", "r²SCAN relaxation of the glass in our DFT code, 6 runs (100 atoms): 119 to 404 s each on 16 vCPUs (AMD EPYC, Intel Xeon).", "levels of the glass in our DFT code, once with HSE06 and twice with dielectric-dependent PBE0, 6 runs (100 atoms): 365 to 754 s each on 16 vCPUs (AMD EPYC).", "melt and quench of the insulator on the channel with PET-MAD, 10 runs (285 atoms): 618 to 1,987 s each on 16 vCPUs (AMD EPYC, Intel Xeon).", "r²SCAN relaxation of the stack in our DFT code, 10 runs (375 atoms): 428 to 2,221 s each on 16 vCPUs (Intel Xeon)."]}